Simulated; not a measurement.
{"formula": "C17H16N2", "space_group": "P-1", "property": "point defect", "of": {"defect": "P on N's site", "site": ["N", "2i", 0.1676, 0.8679, 0.1912]}, "method": {"name": "r²SCAN+rVV10 supercell at one k-point, searched from several starting structures in PBEsol, relaxed in VASP, given its energies by single points in our DFT code, corrected for its size, and set against HSE06's band edges", "program": "VASP 6.6.1 for the supercells' structures, with our DFT code for their energies, our DFT code for the band edges and the permittivity, and pydefect 0.10.1 for the correction", "known_error": "This sort of defect wasn't checked systematically, but donors' levels deeper than 0.1 eV were 0.4 eV from measured ones on average, and anion vacancies' 0.6 eV; formation energies were 0.5 eV off for Schottky and Frenkel pairs, nearly all in halides, and a like calculation of neutral oxygen vacancies was 0.8 eV off. All those tests but the oxygen vacancies' had VASP's energies for the supercells, and not our DFT code's. The cells weren't relaxed again in our DFT code, which would usually change the energies only slightly."}, "notes": ["Charges from +2 to −2 were calculated, in a supercell of 140 atoms whose images lie 10.4 Å apart. There, at one mean-value k-point, away from Γ, VASP relaxed 17 defect structures with PBEsol, and then, with r²SCAN+rVV10, the best at each charge that the defect held. A relaxation stops, often at its first step in the second functional, once it is predicted to gain under 4 meV more in the first or 8 meV in the second, and that gain is counted. One that runs out of steps may have up to 50 meV left. The size correction (after Kumagai and Oba) uses a static permittivity of 2.7 to 3.6 by axis. Of two sites it is on the one that is lowest at a charge of 0, by 0.22 eV in PBEsol. Its other charges were started only there, and on another site its levels may differ.", "An electron that might trap itself beside it wasn't sought. Only the nearest neighbours are listed, so longer bonds may be left out. HSE06 often makes so wide a gap too narrow, by a few tenths of an eV or, in the widest, by over 2 eV, so levels may lie further from one edge or both than is given, and one just inside the true gap may be missed. The edges' error also passes into the formation energies of charged states, and of those with a shallow or localised carrier.", "The remaining notes are on the crystal's structure and ground state.", "In a crystal of molecules, the gap in r²SCAN+rVV10 was typically 35 to 45% narrower than by G₀W₀ in our tests."], "caution": "Some of these results are doubtful; see the notes after them.", "structure": {"cell": {"a": 7.842, "b": 8.358, "c": 9.931, "alpha": 82.32, "beta": 89.11, "gamma": 79.53}, "sites": [["C", "2i", 0.0334, 0.3086, 0.4294], ["C", "2i", 0.0175, 0.754, 0.6836], ["C", "2i", 0.0449, 0.7225, 0.4459], ["C", "2i", 0.1475, 0.848, 0.6713], ["C", "2i", 0.1803, 0.2139, 0.9666], ["C", "2i", 0.1766, 0.8158, 0.4332], ["C", "2i", 0.1972, 0.3761, 0.9703], ["C", "2i", 0.2272, 0.8778, 0.5472], ["C", "2i", 0.2529, 0.9122, 0.0635], ["C", "2i", 0.2574, 0.8536, 0.3002], ["C", "2i", 0.2729, 0.0882, 0.0575], ["C", "2i", 0.3091, 0.4137, 0.0644], ["C", "2i", 0.3867, 0.1259, 0.152], ["C", "2i", 0.4061, 0.289, 0.1527], ["C", "2i", 0.4272, 0.2543, 0.6216], ["C", "2i", 0.4419, 0.8776, 0.3005], ["C", "2i", 0.4367, 0.4236, 0.6601], ["H", "2i", 0.0059, 0.6752, 0.357], ["H", "2i", 0.0454, 0.269, 0.2197], ["H", "2i", 0.0929, 0.1842, 0.8936], ["H", "2i", 0.1351, 0.3816, 0.42], ["H", "2i", 0.1238, 0.4732, 0.8994], ["H", "2i", 0.1869, 0.9009, 0.7569], ["H", "2i", 0.1715, 0.8971, 0.9796], ["H", "2i", 0.3268, 0.9532, 0.5389], ["H", "2i", 0.3223, 0.5402, 0.0673], ["H", "2i", 0.2998, 0.2226, 0.6435], ["H", "2i", 0.3355, 0.5173, 0.6078], ["H", "2i", 0.3805, 0.8334, 0.0564], ["H", "2i", 0.4188, 0.4244, 0.7693], ["H", "2i", 0.4379, 0.542, 0.3667], ["H", "2i", 0.4488, 0.2552, 0.5122], ["H", "2i", 0.4976, 0.3145, 0.2241], ["N", "2i", 0.1676, 0.8679, 0.1912], ["N", "2i", 0.4936, 0.0045, 0.2375]], "relaxed_in": "r²SCAN+rVV10", "starting_structure": "a measured one from the Crystallography Open Database"}, "values": {"host_band_gap_eV": 3.58, "stable_charges": [0], "transition_levels": [], "formation_energy_with_fermi_level_at_valence_band_top_eV": {"0": 1.06}, "formation_energy_with_fermi_level_in_mid_gap_eV": 1.06, "growth_for_these_energies": {"chemical_potentials_from_elements_at_0_K_eV": {"P": -0.89, "N": -0.49}, "in_equilibrium_with": ["the phases into which the crystal would decompose, in its place", "elemental C", "solid CH₄ from the Materials Project", "solid NH₃ from the Materials Project", "solid P₃N₉H₁₂ from the Materials Project"]}}, "ground_state": {"method": "r²SCAN+rVV10", "program": "our DFT code", "energy_above_hull_meV_per_atom": 181, "magnetic_order": "none"}, "notes_on_the_results": {"notes": ["Aligned by the mean electrostatic potential, HSE06's valence-band top lies 0.50 eV below r²SCAN+rVV10's, and its conduction-band bottom 0.46 eV above r²SCAN+rVV10's, whose gap is 2.62 eV with the supercell's settings. Unless it is said below, a deep level stays put while those edges move, so its depth changes by that edge's shift.", "The formation energies and levels are from single points in our DFT code with r²SCAN+rVV10, at the same k-point, on the structures that VASP relaxed: the perfect cell's and the defect's at charges of 0 and −1. The elements' energies are our DFT code's too, as the chemical potentials are. The structures, the spins and the orbitals that decide which states count are VASP's. So are r²SCAN's own gap and band edges above. Any other structure's energy is VASP's, plus the two codes' difference at the nearest of those charges.", "The defect is neutral at every Fermi level, with no level in the gap. No negative state was found to be stable in the gap (though the crossing (0/−1) lies only 0.30 eV inside the conduction band).", "At a charge of 0, it has 2 C at 1.69 to 1.83 Å, where N had 2 C at 1.28 to 1.46 Å, and lies 0.3 Å off the site.", "By these energies the crystal can't form from H₂ and N₂ at 1000 K and 1 bar (−0.71 eV for H and −1.03 eV for N), so, of the growths that its competing phases allow, the one that needs the least of those gases is taken, whether or not it is the best. These energies put the crystal 181 meV per atom above its competing phases of other formulas, so it is taken as level with them, which narrows the chemical potentials' range or fixes them.", "These numbers aren't settled, and are only for information. With the Fermi level at the valence-band top, the formation energy came out at 4.94 eV at a charge of −1.", "No growth is in equilibrium with so unstable a crystal. Its own atoms' chemical potentials are on average 0.18 eV higher than those that are used, and one element's may be many times that, which would shift the formation energies, but not the levels. The supercell's shape and volume were held, and the strain around this P reaches its images, so the formation energies may be too high or too low.", "The remaining notes are on the crystal's structure and ground state.", "Its volume ends 7% smaller than in the measured structure from which it began. The calculation leaves out thermal and zero-point expansion."]}, "run_times": {"this_property": ["Our DFT code, r²SCAN single point, 2 runs (70 atoms): 6 s (18 k-points) and 14 s (64 k-points) on 16 vCPUs (AMD EPYC).", "Our DFT code, r²SCAN single point with band energies, 3 runs (70 atoms): from 12 s (18 k-points, bands at 44 k-points) to 29 s (40 k-points, bands at 4 k-points) on 16 vCPUs, summing to 58 s.", "Our DFT code, HSE06 single point with band energies (70 atoms, 18 k-points, bands at 2 k-points): 5.7 min on 32 vCPUs (Intel Xeon).", "Our DFT code, r²SCAN DFPT Γ-point phonons, permittivity and Born charges with their ground state (70 atoms, 32 k-points, further k-points of its own for the field's response): 5.3 min on 16 vCPUs (Intel Xeon).", "pydefect, finite-size charge corrections, 15 runs: 2 s each on 4 vCPUs (Intel Xeon), summing to 30 s.", "Our DFT code, r²SCAN+rVV10 single point, 3 runs (140 atoms, 1 k-point): from 41 s to 47 s on 4 vCPUs (Intel Xeon), summing to 2.2 min.", "Our DFT code, r²SCAN+rVV10 single point with band energies (70 atoms, 40 k-points, bands at 4 k-points): 35 s on 4 vCPUs (Intel Xeon).", "Its runs, timed or not, include those on the perfect crystal, and any on an element, but not those behind its hull of competing phases."]}}